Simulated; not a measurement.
{"formula": "NaSr2TcH6", "space_group": "Fm-3m", "property": "band gap", "method": {"name": "HSE06, without phonons or spin–orbit coupling, but for the values that name the coupling", "program": "dft", "known_error": "In our tests on 150 semiconductors to which it gave 1 to 4 eV, HSE06 missed the measured gap by 0.3 eV on average, and was up to about 1 eV too narrow in ionic ones."}, "structure": {"cell": {"a": 7.836}, "sites": [["Na", "4a", 0, 0, 0], ["Sr", "8c", 0.25, 0.25, 0.25], ["Tc", "4b", 0.5, 0.5, 0.5], ["H", "24e", 0.2718, 0, 0]], "relaxed_in": "r²SCAN", "starting_structure": "a calculated one from the Open Quantum Materials Database"}, "values": {"band_gap_eV": 2.76, "gap_type": "indirect, but nearly direct", "valence_top_at": "W", "conduction_bottom_at": "X", "least_direct_gap_eV": 2.77, "least_direct_gap_at": "X", "band_gap_with_spin_orbit_eV": 2.73}, "ground_state": {"method": "r²SCAN", "program": "dft", "energy_above_hull_meV_per_atom": 0, "band_gap_eV": 1.88, "magnetic_order": "none"}, "notes_on_the_results": {"notes": ["The gap with spin–orbit coupling is HSE06's, less the 0.03 eV that the coupling takes from the gap in r²SCAN on this structure."]}, "run_times": {"this_property": ["HSE06 single point (10 atoms, 4×4×4 k-mesh): 6 s on 16 vCPUs (AMD EPYC).", "r²SCAN+SOC single point with band energies (10 atoms, 4×4×4 k-mesh, with a search for the band edges over many further k-points): 3 s on 16 vCPUs (Intel Xeon).", "Together these used 2.4 vCPU-minutes.", "Of these, the runs added for a study of the band edges with spin–orbit coupling (methods run: r²SCAN+SOC) used 48 vCPU-seconds.", "A calculation may also rest on runs that weren't added for it."]}}